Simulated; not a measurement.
{"formula": "Ca4Nb2O9", "space_group": "P1", "property": "spin–orbit splittings at the band edges", "method": {"name": "r²SCAN with spin–orbit coupling", "program": "dft", "known_error": "In our tests on 11 semiconductors with no atom heavier than tellurium, r²SCAN's split-off energies were typically 5% under the measured ones (in Carrier and Wei, arXiv:cond-mat/0403409), while its gaps are usually too narrow, and its spin splittings have had only one test against measurement (Sakano et al., arXiv:1205.3005)."}, "notes": ["The bands, and so the gap, were made self-consistent with spin–orbit coupling, with no atom moved.", "Coordinates of k are in the reciprocal axes of the conventional cell.", "The remaining notes are on the crystal's structure and ground state.", "In a wide-gap oxide of Ti, V, Nb, Ta, Mo or W, the gap in r²SCAN is typically 0 to 15% below the measured edge of absorption, by our tests."], "caution": "The crystal's structure or ground state is in some doubt; see the notes after the results.", "values": {"r²SCAN_gap_without_the_coupling_eV": 3.04, "r²SCAN_gap_with_the_coupling_eV": 3.04, "valence_top_at": "zone-boundary point k = (0.5, 0, −0.5)", "conduction_bottom_at": "Γ", "valence_spin_splitting_meV": 0, "valence_spin_splitting_coefficient_α_eV_Å": "under 0.05", "conduction_spin_splitting_meV": 0, "conduction_spin_splitting_coefficient_α_eV_Å": "under 0.05"}, "structure": {"cell": {"a": 7.99, "b": 9.755, "c": 11.318, "alpha": 72.41, "beta": 88.57, "gamma": 67.22}, "sites": [["Ca", "1a", 0, 0, 0], ["Ca", "1a", 0.0021, 0.0016, 0.5005], ["Ca", "1a", 0.0559, 0.3667, 0.3838], ["Ca", "1a", 0.1301, 0.316, 0.9272], ["Ca", "1a", 0.2255, 0.0132, 0.7352], ["Ca", "1a", 0.2985, 0.9614, 0.2669], ["Ca", "1a", 0.3274, 0.343, 0.6665], ["Ca", "1a", 0.3809, 0.6962, 0.0716], ["Ca", "1a", 0.4679, 0.6488, 0.5947], ["Ca", "1a", 0.5349, 0.3571, 0.4083], ["Ca", "1a", 0.6242, 0.3002, 0.9338], ["Ca", "1a", 0.6722, 0.6622, 0.3375], ["Ca", "1a", 0.7024, 0.0384, 0.7245], ["Ca", "1a", 0.7797, 0.9852, 0.2654], ["Ca", "1a", 0.8768, 0.6755, 0.0753], ["Ca", "1a", 0.9401, 0.6417, 0.6176], ["Nb", "1a", 0.1552, 0.672, 0.3437], ["Nb", "1a", 0.1662, 0.6864, 0.8328], ["Nb", "1a", 0.3243, 0.3414, 0.1566], ["Nb", "1a", 0.4873, 0.016, 0.4933], ["Nb", "1a", 0.5052, 0.998, 0.9979], ["Nb", "1a", 0.6776, 0.661, 0.8392], ["Nb", "1a", 0.8314, 0.3188, 0.1695], ["Nb", "1a", 0.8454, 0.3302, 0.6593], ["O", "1a", 0.0113, 0.7958, 0.4376], ["O", "1a", 0.0176, 0.8755, 0.7147], ["O", "1a", 0.0482, 0.3588, 0.7267], ["O", "1a", 0.0635, 0.3945, 0.1531], ["O", "1a", 0.0899, 0.7538, 0.9758], ["O", "1a", 0.1386, 0.844, 0.1952], ["O", "1a", 0.2219, 0.4641, 0.4646], ["O", "1a", 0.2442, 0.573, 0.7144], ["O", "1a", 0.2688, 0.008, 0.9416], ["O", "1a", 0.308, 0.923, 0.5305], ["O", "1a", 0.3172, 0.4535, 0.985], ["O", "1a", 0.3225, 0.5009, 0.2236], ["O", "1a", 0.3492, 0.1991, 0.3499], ["O", "1a", 0.3628, 0.1485, 0.11], ["O", "1a", 0.3831, 0.7333, 0.8356], ["O", "1a", 0.3961, 0.6618, 0.3913], ["O", "1a", 0.4123, 0.1112, 0.6262], ["O", "1a", 0.4576, 0.1934, 0.8636], ["O", "1a", 0.5291, 0.8193, 0.1443], ["O", "1a", 0.5876, 0.8922, 0.3823], ["O", "1a", 0.6018, 0.3456, 0.6107], ["O", "1a", 0.6184, 0.2665, 0.1735], ["O", "1a", 0.6407, 0.8582, 0.9002], ["O", "1a", 0.6505, 0.7997, 0.6687], ["O", "1a", 0.6792, 0.497, 0.7837], ["O", "1a", 0.6875, 0.5482, 0.0223], ["O", "1a", 0.6962, 0.0741, 0.4899], ["O", "1a", 0.7271, 0.0044, 0.0607], ["O", "1a", 0.7562, 0.4311, 0.2901], ["O", "1a", 0.7762, 0.5409, 0.5396], ["O", "1a", 0.8571, 0.1588, 0.806], ["O", "1a", 0.9127, 0.2455, 0.0298], ["O", "1a", 0.9413, 0.6056, 0.8548], ["O", "1a", 0.9487, 0.6474, 0.2752], ["O", "1a", 0.984, 0.1286, 0.2885], ["O", "1a", 0.9886, 0.2083, 0.5643]], "relaxed_in": "r²SCAN", "starting_structure": "a calculated one from the Materials Project"}, "ground_state": {"method": "r²SCAN", "program": "dft", "energy_above_hull_meV_per_atom": 23, "magnetic_order": "none"}, "notes_on_the_results": {"notes": ["Without the coupling, neither edge is a threefold level that lies clear of the other bands, so no split-off energy is given.", "Spins at the valence edge: the band's two branches lie within 1 meV of each other. Near the zone-boundary point k = (0.5, 0, −0.5) they have no splitting that is linear in k, or one with a coefficient under 0.05 eV Å.", "Spins at the conduction edge: the band's two branches lie within 1 meV of each other. Near Γ they have no splitting that is linear in k, or one with a coefficient under 0.05 eV Å. The fit gives about 0.036, which is too small to be resolved here.", "The remaining notes are on the crystal's structure and ground state.", "The crystal lies 23 meV per atom above another structure of this formula, one from the Materials Project in space group P2_1/c."]}, "run_times": {"this_property": ["r²SCAN+SOC single point with band energies (60 atoms, 18 k-points, with a search for the band edges over many further k-points): 10 min on 16 vCPUs (AMD EPYC)."]}}